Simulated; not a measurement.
{"formula": "C8H12N6O7", "space_group": "P2_1", "property": "relaxed structure and formation energy", "method": {"name": "r²SCAN+rVV10", "program": "dft", "known_error": "On molecular and organic crystals with hydrogen in our tests, none with a Hubbard U, it put 14 formation energies 0.1 eV per atom below their measured enthalpies, and made volumes 5% too small, on average. Its competing phases and elements may have used any of our builds. Put on one zero, their energies agreed within 0.13 meV per atom in nine of ten, but about one magnetic run in fifty ended in another state."}, "notes": ["The hull is built from a list of measured and predicted phases of these elements, in the same method. Most of those were relaxed by a learned potential and then loosely by DFT, which in a few left the potential's cell as it was.", "The formation energy leaves out zero-point energy, which matters with so much hydrogen, and in our tests those of compounds rich in N–H bonds lay 0.06 to 0.19 eV per atom below their measured enthalpies.", "The cohesive energy is relative to free atoms, and not to free molecules.", "An organic compound can lie far above the hull and still keep, since its bonds change only over high barriers.", "The groups are judged by their atoms' distances, and leave out bonds to metals.", "A label such as C1 counts that element's sites, in the structure's order.", "The formation energy is relative to graphite, H₂ molecules, O₂ molecules and N₂ molecules.", "Our list of phases has no other structure of this formula, so none was compared.", "In a crystal of molecules, the gap in r²SCAN+rVV10 was typically 35 to 45% narrower than by G₀W₀ in our tests."], "values": {"formation_energy_eV_per_atom": -0.345, "energy_above_hull_meV_per_atom": 349, "cohesive_energy_eV_per_atom": 4.54, "band_gap_eV": 2.26, "gap_is_direct": true, "least_direct_gap_eV": 2.26, "density_g_per_cm3": 1.66, "volume_Å3_per_atom": 9.24, "magnetic_order": "none", "covalent_groups_of_non_metals_per_formula_unit": {"C7H3N2O6": 1, "CH7N4": 1, "H2O": 1}, "dimensions_of_bonding": 0, "is_polar": true, "nearest_neighbours_Å": {"H–O": 0.98, "H–N": 1.01, "C–H": 1.08, "O–N": 1.22, "C–O": 1.26, "C–N": 1.33, "C–C": 1.38}, "neighbours": {"C1, C4 and C5": "1 H at 1.08 Å and 2 C at 1.38 to 1.39 Å (C–C–C 116 to 119°)", "C2 and C3": "2 C at 1.38 to 1.39 Å and 1 N at 1.46 Å", "C6": "3 C (2 at 1.39 and 1 at 1.51 Å)", "C7": "3 N (2 at 1.33 and 1 at 1.34 Å)", "C8": "2 O at 1.26 Å (125° apart) and 1 C at 1.51 Å", "H1, H2 and H6": "1 C at 1.08 Å", "H3, H8, H9 and H12": "1 N at 1.01 to 1.03 Å, facing 1 O at 1.78 to 1.93 Å (N–H···O 147 to 178°)", "H4": "1 N at 1.01 Å, facing 1 O at 2.13 Å (N–H···O 137°)", "H5 and H7": "1 N at 1.02 Å, facing 1 O at 2.26 to 2.44 Å (N–H···O 147 to 155°)", "H10 and H11": "1 O at 0.98 Å, facing 1 O at 1.75 to 1.77 Å (O–H···O 172°)", "O1, O2, O3 and O4": "1 N at 1.22 to 1.23 Å", "O5 and O6": "1 C at 1.26 Å", "O7": "2 H at 0.98 Å (106° apart)", "N1 and N2": "2 O at 1.22 to 1.23 Å (124 to 125° apart) and 1 C at 1.46 Å", "N3 and N6": "2 H at 1.01 to 1.02 Å (120° apart) and 1 C at 1.33 Å", "N4": "2 H at 1.02 Å (109° apart) and 1 N at 1.40 Å", "N5": "1 H at 1.03 Å, 1 C at 1.34 Å and 1 N at 1.40 Å (C–N–N 118°)"}, "lowest_mixture_of_other_formulas": [{"formula": "NH4HCO3", "space_group": "Pccn", "share_of_atoms": 0.682, "formation_energy_eV_per_atom": -0.965, "structure_is_from": "the Materials Project"}, {"formula": "C", "share_of_atoms": 0.171}, {"formula": "N2", "space_group": "P4_2/mnm", "share_of_atoms": 0.106, "formation_energy_eV_per_atom": -0.047, "structure_is_from": "the Materials Project"}, {"formula": "NH4CH2O2N", "space_group": "Ibam", "share_of_atoms": 0.042, "formation_energy_eV_per_atom": -0.731, "structure_is_from": "the Materials Project"}], "energy_above_that_mixture_meV_per_atom": 349}, "structure": {"cell": {"a": 9.402, "b": 4.866, "c": 13.391, "beta": 95.24}, "sites": [["C", "2a", 0.0746, 0, 0.3291], ["C", "2a", 0.0824, 0.9601, 0.2272], ["C", "2a", 0.161, 0.8344, 0.3928], ["C", "2a", 0.1708, 0.7666, 0.1889], ["C", "2a", 0.2504, 0.6366, 0.3585], ["C", "2a", 0.2558, 0.6032, 0.2556], ["C", "2a", 0.347, 0.3837, 0.8798], ["C", "2a", 0.355, 0.3935, 0.2166], ["H", "2a", 0.0044, 0.1531, 0.3565], ["H", "2a", 0.1725, 0.742, 0.1086], ["H", "2a", 0.2042, 0.0719, 0.8695], ["H", "2a", 0.2296, 0.2349, 0.9868], ["H", "2a", 0.2532, 0.296, 0.6631], ["H", "2a", 0.3153, 0.5127, 0.4118], ["H", "2a", 0.3637, 0.0387, 0.6925], ["H", "2a", 0.3978, 0.5709, 1.0121], ["H", "2a", 0.4495, 0.5018, 0.76], ["H", "2a", 0.4404, 0.1581, 0.4041], ["H", "2a", 0.48, 0.9388, 0.4871], ["H", "2a", 0.4995, 0.6761, 0.9143], ["O", "2a", 0.0195, 0.1446, 0.0704], ["O", "2a", 0.1017, 0.7644, 0.8064], ["O", "2a", 0.0968, 0.0733, 0.5302], ["O", "2a", 0.221, 0.7015, 0.5565], ["O", "2a", 0.3461, 0.3557, 0.1234], ["O", "2a", 0.4401, 0.2714, 0.2797], ["O", "2a", 0.4383, 0.1225, 0.4757], ["N", "2a", -0.0062, 0.1351, 0.1581], ["N", "2a", 0.1596, 0.8723, 0.5012], ["N", "2a", 0.2456, 0.2276, 0.9133], ["N", "2a", 0.2999, 0.1825, 0.7207], ["N", "2a", 0.3842, 0.3538, 0.7864], ["N", "2a", 0.4134, 0.5746, 0.9383]], "relaxed_in": "r²SCAN+rVV10", "before_relaxation": {"source": "a measured one from the Crystallography Open Database", "space_group": "P2_1", "cell": {"a": 9.704, "b": 4.968, "c": 13.527, "beta": 93.49}, "sites": [["C", "2a", 0.0798, 0, 0.3262], ["C", "2a", 0.0891, 0.9571, 0.2263], ["C", "2a", 0.1619, 0.8385, 0.3888], ["C", "2a", 0.1753, 0.7662, 0.1882], ["C", "2a", 0.2483, 0.6451, 0.355], ["C", "2a", 0.2569, 0.608, 0.2537], ["C", "2a", 0.3522, 0.3755, 0.8732], ["C", "2a", 0.3533, 0.3991, 0.2148], ["H", "2a", 0.023, 0.1351, 0.3473], ["H", "2a", 0.177, 0.7441, 0.118], ["H", "2a", 0.212, 0.1021, 0.866], ["H", "2a", 0.238, 0.2071, 0.968], ["H", "2a", 0.263, 0.3021, 0.664], ["H", "2a", 0.306, 0.5491, 0.396], ["H", "2a", 0.352, 0.0551, 0.688], ["H", "2a", 0.41, 0.5401, 0.994], ["H", "2a", 0.44, 0.4861, 0.753], ["H", "2a", 0.444, 0.1651, 0.403], ["H", "2a", 0.479, 0.9901, 0.481], ["H", "2a", 0.489, 0.6281, 0.9088], ["O", "2a", 0.0243, 0.1135, 0.0692], ["O", "2a", 0.0808, 0.7705, 0.8081], ["O", "2a", 0.0985, 0.0786, 0.5252], ["O", "2a", 0.2135, 0.7127, 0.5513], ["O", "2a", 0.3506, 0.3668, 0.1228], ["O", "2a", 0.4305, 0.2762, 0.2763], ["O", "2a", 0.4401, 0.1377, 0.4751], ["N", "2a", 0.0047, 0.1263, 0.1565], ["N", "2a", 0.1572, 0.8784, 0.4964], ["N", "2a", 0.2574, 0.2144, 0.9071], ["N", "2a", 0.3027, 0.1936, 0.7154], ["N", "2a", 0.3799, 0.368, 0.7787], ["N", "2a", 0.4201, 0.5462, 0.9328]]}}, "measured": ["Measured at an unlisted temperature: a = 9.704 Å, b = 4.968 Å, c = 13.527 Å and β = 93.49° (Liu et al., The Journal of Physical Chemistry C, 2014; COD 1517958). The relaxed volume is 6.3% smaller. In the measured cell, the relaxed fractional coordinates put every atom but H within 0.21 Å of its measured place, and every H within 0.32 Å. A measured place of H is often rough, above all where it was found with X-rays, which hardly see H and put it too near the atom that it is bonded to."], "notes_on_the_results": {"notes": ["DFT reaches this structure both by itself and after a learned potential has taken the relaxation's first steps. No distortion of lower symmetry was looked for, except any that an order of spins or orbitals brings, so the crystal may be unstable against one.", "Its volume ends 6% smaller than in the measured structure from which it began. The calculation leaves out thermal and zero-point expansion.", "The strongest bonds, judged by their lengths, form separate C₇H₃O₆N₂, CH₇N₄ and H₂O groups, and the shortest contact between those is H–O at 1.75 Å. Between atoms other than H it is O–O at 2.72 Å.", "No moments survive from a start with parallel spins.", "The band gap is direct, at the zone-boundary point k = (0.5, 0, −0.5). The valence bands are as high at the zone-boundary point k = (0.5, 0, 0), to within 0.01 eV. Here k is in the reciprocal axes of the conventional cell."]}, "run_times": {"relaxation_and_ground_state": ["The learned potential PET-MAD, first guess at the structure, which DFT may not use (66 atoms): 52 s on 4 vCPUs (AMD EPYC).", "r²SCAN+rVV10 single point, 2 runs (66 atoms, 16 k-points, spin-polarised): 27 to 29 s each on 16 vCPUs (Intel Xeon).", "r²SCAN+rVV10 relaxation, 3 runs (66 atoms): from 31 s (12 k-points, 9 steps) to 52 s (16 k-points, 12 steps) on 16 vCPUs (Intel Xeon), summing to 2.0 min.", "r²SCAN+rVV10 single point with band energies, 2 runs (66 atoms, 16 k-points): 28 s (bands at 29 k-points) and 50 s (bands at 63 k-points) on 16 vCPUs (Intel Xeon).", "Together these used 71 vCPU-minutes."]}}